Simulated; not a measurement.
{"material": "amorphous Si₃₆Ta₂₉Al₂₇Ti₈ oxide", "family": "silicate, aluminate and oxynitride glasses", "design": {"Al": 27, "Mg": 0, "Sr": 0, "La": 0, "Y": 0, "Sc": 0, "Ta": 29, "Ti": 8, "nitrogen": 0}, "nominal_atomic_percent": {"Si": 11.96, "Ta": 9.63, "Al": 8.97, "Ti": 2.66, "O": 66.78}, "method": "A learned potential (a NEP fitted to r²SCAN) cooled 16 melts of about 400 atoms from 3499 K at 7 K/ps in LAMMPS. Anions were kept from pairing in the melts, and any percentage of N in the name is of the anions. The densities and neighbours are the potential's, at 300 K, over the 16 that stayed amorphous. The mean coordination counts the anions around a cation, which lie within 2.4 Å of Al, 2.1 Å of Si, 2.6 Å of Ta and 2.55 Å of Ti. The neighbours are counted in the same way. The rest are means over small cells, which the potential quenched faster. r²SCAN in the DFT code relaxed the atoms without spin, in a cell whose volume the potential had set, and HSE06 was run on the result. A gap lies between a cell's highest filled and lowest empty levels at Γ, so tail and defect states count. The formation energy is from the elements' crystals and O₂ and N₂ molecules, with no correction. The quench is many orders of magnitude faster than any real melt's, and the glass has no hydrogen or pores, so a deposited film may be denser or lighter. This composition may crystallise or unmix when it is really melted.", "check_against_measurements": {"summary": "This method's density was compared with 56 measurements on bulk silicate, aluminate and oxynitride glasses, of which 23 were new after the potential's last refit. It was 4% low on average and 11% low at worst, in the only glass with Ta, and a change between two glasses was off by 3.7% (root mean square). Only one glass had Ti, and every one with nitrogen also had Mg, Sr, Sc, Y or La. The number density is the same quantity over the known mean mass, so it has the same errors. No deposited film was compared, and nor was any gap, formation energy or coordination number.", "properties": {"density": {"bar": "met", "least_change_taken_as_resolved": "8%"}, "number density": {"bar": "met", "least_change_taken_as_resolved": "8%"}}}, "density_g_per_cm3": {"mean": 3.918, "standard_error": 0.018}, "atoms_per_nm3": {"mean": 67.128, "standard_error": 0.314}, "mean_coordination": {"mean": 4.469, "standard_error": 0.007}, "formation_energy_ev_per_atom": {"mean": -2.981, "standard_error": 0.005}, "r2scan_gap_ev": {"mean": 3.299, "standard_error": 0.109}, "hse06_gap_ev": {"mean": 4.616, "standard_error": 0.125}, "each_glass_density_g_per_cm3": [3.89, 3.953, 4.103, 3.956, 3.968, 3.897, 3.958, 3.906, 3.802, 3.867, 3.869, 3.888, 3.88, 3.824, 3.931, 4.001], "neighbours": {"Al": {"O": {"number": 4.188, "distance_angstrom": 1.789}}, "Si": {"O": {"number": 4.003, "distance_angstrom": 1.628}}, "Ta": {"O": {"number": 5.229, "distance_angstrom": 1.969}}, "Ti": {"O": {"number": 4.76, "distance_angstrom": 1.922}}}, "small_cells": {"asked": 6, "relaxed": 6, "with_hse06": 6, "whose_relaxation_ended_early": 0, "with_crystalline_order": 0}, "run_times": ["a learned potential's quench at 7 K/ps in LAMMPS, 4 melts to a run, 4 runs (397 to 400 atoms): 3,575 to 4,435 s each on 4 vCPUs (AMD EPYC).", "a learned potential's quench of 6 small cells in LAMMPS (78 atoms): 189 s on 4 vCPUs (AMD EPYC).", "r²SCAN relaxation, 6 runs (78 to 81 atoms): 28 to 160 s each on 16 vCPUs (AMD EPYC, Intel Xeon).", "r²SCAN single point, 6 runs (78 to 81 atoms): 9 to 13 s each on 16 vCPUs (AMD EPYC, Intel Xeon).", "HSE06 single point, 6 runs (78 to 81 atoms): 19 to 38 s each on 16 vCPUs (AMD EPYC, Intel Xeon)."]}